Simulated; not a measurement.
{"formula": "C14H28N2O8", "space_group": "P-1", "property": "effective masses", "method": {"name": "r²SCAN+rVV10 without spin–orbit coupling or phonons, as the bare bands' conductivity masses, averaged over each edge's carriers at 300 K", "program": "The DFT code and BoltzTraP2 26.3.1"}, "notes": ["A carrier's mass is the harmonic mean over directions.", "The distance to the next band is the least at one k-point, among the states within 0.1 eV of the edge.", "Values are capped at 50 mₑ. A heavier mass is only rough, and the interpolation's noise can make it far too light.", "Coordinates of k are in the reciprocal axes of the conventional cell.", "The remaining notes are on the crystal's structure and ground state.", "In a crystal of molecules, the gap in r²SCAN+rVV10 was typically 35 to 45% narrower than by G₀W₀ in our tests."], "structure": {"cell": {"a": 5.477, "b": 8.387, "c": 8.803, "alpha": 97.1, "beta": 92.7, "gamma": 95.62}, "sites": [["C", "2i", 0.061, 0.4508, 0.0549], ["C", "2i", 0.0816, 0.8194, 0.0842], ["C", "2i", 0.2833, 0.3816, 0.6273], ["C", "2i", 0.3096, 0.2261, 0.0668], ["C", "2i", 0.2978, 0.9122, 0.6498], ["C", "2i", 0.3789, 0.447, 0.4859], ["C", "2i", 0.379, 0.9468, 0.4946], ["H", "2i", 0.0621, 0.5833, 0.8578], ["H", "2i", 0.0141, 0.9219, 0.1511], ["H", "2i", 0.029, 0.7603, 0.5392], ["H", "2i", 0.1704, 0.8562, -0.0161], ["H", "2i", 0.2297, 0.3334, 0.8745], ["H", "2i", 0.2087, 0.7664, 0.1569], ["H", "2i", 0.2284, 0.516, 0.1128], ["H", "2i", 0.2171, 0.1911, 0.166], ["H", "2i", 0.2327, 1.0039, 0.4397], ["H", "2i", 0.236, 0.5125, 0.4382], ["H", "2i", 0.368, 0.1216, -0.0016], ["H", "2i", 0.3881, 0.833, 0.4208], ["H", "2i", 0.3944, 0.3441, 0.3987], ["H", "2i", 0.4651, 0.3157, 0.1041], ["O", "2i", 0.0796, 0.2931, 0.6124], ["O", "2i", 0.1043, 0.8049, 0.6504], ["O", "2i", 0.4048, 0.4164, 0.7539], ["O", "2i", 0.4019, 0.9787, 0.7699], ["N", "2i", 0.1332, 0.2996, 0.9699]], "relaxed_in": "r²SCAN+rVV10", "starting_structure": "a measured one from the Crystallography Open Database"}, "values": {"electron_mass_mₑ": 3.6, "electron_masses_by_direction_mₑ": {"at 6° from the normal to the bc plane": 2.2, "at 4° from c": 3.0, "normal to the ac plane": 21}, "electron_density_of_states_mass_mₑ": 3.5, "effective_density_of_conduction_states_at_300_K_per_cm3": 1.7e+20, "conduction_bottom_at": "zone-boundary point k = (0, 0.5, 0)", "distance_to_the_next_conduction_band_eV": 0.2, "hole_mass_mₑ": 6.8, "hole_masses_by_direction_mₑ": {"at 23° from [110]": 3.1, "at 7° from the normal to the ab plane": 8.3, "at 3° from [1−10]": "over 50"}, "hole_density_of_states_mass_mₑ": 11, "effective_density_of_valence_states_at_300_K_per_cm3": 9.7e+20, "valence_top_at": "zone-boundary point k = (0.5, −0.5, 0.5)", "distance_to_the_next_valence_band_eV": 0.02}, "ground_state": {"method": "r²SCAN+rVV10", "program": "dft", "energy_above_hull_meV_per_atom": 112, "magnetic_order": "none"}, "notes_on_the_results": {"notes": ["Holes, whose edge lies at the zone-boundary point k = (0.5, −0.5, 0.5): 3.14 mₑ at 23° from [110], 8.32 at 7° from the normal to the ab plane and 240 at 3° from [1−10], with a harmonic mean of 6.77. Their density-of-states mass, with all bands and valleys, is 11.4 mₑ. At the edge's own wavevector, the next band lies 0.13 eV lower. Among the states within 0.1 eV of the edge, that vertical distance falls to about 0.02 eV.", "The remaining notes are on the crystal's structure and ground state.", "Its volume ends 7% smaller than in the measured structure from which it began. The calculation leaves out thermal and zero-point expansion."], "on_the_method": {"known_error": "We have no test on crystals of molecules or on bands as narrow as its electrons' and holes', whose masses depend strongly on the functional, and whose real carriers often hop as small polarons."}}, "run_times": {"this_property": ["r²SCAN+rVV10 single point with band energies, 6 runs (52 atoms, 24 k-points): from 6 s (bands at 1 k-point) to 28 s (bands at 320 k-points) on 16 vCPUs (AMD EPYC), summing to 2.0 min.", "BoltzTraP2, band interpolation and Boltzmann transport (52 atoms, 7 bands, 479 irreducible k-points): 5 s on 4 vCPUs (AMD EPYC).", "Together these used 32 vCPU-minutes."]}}